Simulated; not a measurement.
{"formula": "Ta3Fe", "space_group": "Pm-3n", "property": "orbital make-up of the electronic states", "method": {"name": "r²SCAN, with Löwdin's projections of the states", "program": "our DFT code", "known_error": "In our tests on 61 crystals, our DFT code and VASP agreed within 0.05 eV on a centre and 1 point on a share nine times in ten, but another choice of orbitals often changes a share by 10 to 60% of itself, and typically moves a centre by 0.1 eV, or by 0.3 for an early metal's d and 0.7 for a metal's p."}, "notes": ["Our DFT code projects the states on free atoms' orbitals, made orthogonal by Löwdin's method, and our own script averages over energy, so counts and shares are approximate.", "A shell's centre is the mean energy of the middle 80% of its filled states, over all its element's atoms, and its marks are the means around their 10% and 90% points. Its count includes its share of the bonds, so a formally empty shell has one too.", "Energies are from the Fermi level, and states are counted down to −12 eV, or −17 for Ta 5d. A shell may have gaps between its marks, so its centre is a mean and needn't be a level. Weight in a distant band can pull a mark far out, and the centre too.", "Densities of states are of both spins, and are converged to about 5%, except beside narrow peaks and in dips. Those at the Fermi level are averaged over about 0.1 eV, so beside a steep edge they take in its tail.", "The rest of the states lies in shells that aren't named, such as most elements' outer s, or in no orbital, as between the atoms. Most metals' empty p shells aren't projected on, so their neighbours' counts and shares take in part of that weight.", "These states are calculated without spin–orbit coupling, which would split Ta 5d.", "The remaining notes are on the crystal's structure and ground state.", "r²SCAN puts the magnetic metals Cr, Fe and Co too low in energy beside many of their compounds, so one that has been made can seem unstable, most of all where that element is among its competing phases.", "r²SCAN can give a metal moments that are too large, or that the real one lacks, and can choose the wrong order."], "caution": "The crystal's structure or ground state is in some doubt; see the notes after the results.", "values": {"filled_shells": {"Ta 5d": {"electrons_per_atom": 4.1, "centre_eV": -2.11, "lower_mark_eV": -4.3, "upper_mark_eV": -0.6}, "Fe 3d": {"electrons_per_atom": 6.7, "centre_eV": -2.31, "lower_mark_eV": -3.9, "upper_mark_eV": -0.6}}, "states_at_the_fermi_level_per_eV_per_atom": 0.67, "mean_states_per_eV_per_atom_in_ranges_from_the_fermi_level": {"−1.5 to 0 eV": 1.24, "−0.3 to 0 eV": 0.78, "0 to 0.3 eV": 0.61, "0 to 1.5 eV": 0.8}, "shares_at_the_fermi_level_percent": {"Ta 5d": 57, "Fe 3d": 29, "the rest": 14}, "states_at_the_fermi_level_per_eV_per_atom_of_its_element": {"Ta 5d": 0.51, "Fe 3d": 0.78}}, "structure": {"cell": {"a": 5.088}, "sites": [["Ta", "6c", 0.25, 0, 0.5], ["Fe", "2a", 0, 0, 0]], "relaxed_in": "r²SCAN", "starting_structure": "a calculated one from the Alexandria database"}, "ground_state": {"method": "r²SCAN", "program": "our DFT code", "energy_above_hull_meV_per_atom": 65, "magnetic_order": "antiferromagnetic"}, "notes_on_the_results": {"notes": ["Within 1.5 eV of the Fermi level the density of states, per eV and atom and averaged over about 0.1 eV, is highest (1.73) at −1.00 eV. It stays above half of that from −2.12 to −0.43 eV, which reaches beyond those 1.5 eV. Within 1.5 eV of the Fermi level it is lowest (0.56) at +0.10 eV.", "The remaining notes are on the crystal's structure and ground state.", "Another structure of this formula, one from Alexandria in space group P4/mmm, lies 21 meV per atom below the crystal."]}, "run_times": {"this_property": ["Our DFT code, r²SCAN single point with density of states (16 atoms, 6×6×6 k-mesh, 11×11×11 k-mesh for the density of states, spin-polarised): 35 s on 16 vCPUs (AMD EPYC)."]}}